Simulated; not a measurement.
{"formula": "LiCu(SO4)(OH)", "space_group": "P2_1/m", "property": "Bader charges", "method": {"name": "r²SCAN+U (U = 3 eV on Cu), with Bader's analysis of the density", "program": "our DFT code", "known_error": "In our tests on over 100 crystals, our DFT code's and VASP's mean charges of an element differed by 0.01 e in the median, and by about 0.3 e at most, in perchlorates, where our DFT code's match a calculation with all the electrons."}, "notes": ["Sites are numbered by element in the order of the structure's list, and are given only where an element's atoms differ by 0.05 e or more.", "A Bader charge is not an oxidation state: in a salt it's usually smaller, and in an alloy it also counts how the atoms share the space.", "Our own script averages the atoms' charges, and gives any maximum of the density on a bond between two like atoms of a non-metal or metalloid to those atoms.", "The remaining notes are on the crystal's structure and ground state.", "In our tests on ten oxides and oxychlorides of divalent Cu, the gap in r²SCAN with a U missed measured ones by 0.4 eV on average, and was from 1.0 too narrow to 0.4 too wide.", "r²SCAN+U can choose the wrong magnetic order, or give one to a crystal that really has none."], "caution": "The crystal's structure or ground state is in some doubt; see the notes after the results.", "values": {"mean_charges_e": {"Li": 0.92, "Cu": 1.3, "H": 0.61, "S": 4.09, "O": -1.38}, "charges_of_unlike_sites_e": {"O1": -1.45, "O2": -1.36, "O3": -1.22, "O4": -1.44}, "mean_basin_volumes_Å3": {"Li": 3.3, "Cu": 9.4, "H": 2.0, "S": 3.5, "O": 15.9}}, "structure": {"cell": {"a": 4.593, "b": 5.723, "c": 7.642, "beta": 95.89}, "sites": [["Li", "2e", 0.2173, 0.25, 0.3403], ["Cu", "2a", 0, 0, 0], ["H", "2e", 0.6896, 0.25, 0.1633], ["S", "2e", 0.4285, 0.25, 0.7451], ["O", "2e", 0.2269, 0.25, 0.586], ["O", "2e", 0.2532, 0.25, 0.9054], ["O", "2e", 0.8952, 0.25, 0.1463], ["O", "4f", 0.3897, 0.5375, 0.238]], "relaxed_in": "r²SCAN+U (U = 3 eV on Cu)", "starting_structure": "a calculated one from the Alexandria database"}, "ground_state": {"method": "r²SCAN+U", "program": "our DFT code", "energy_above_hull_meV_per_atom": 9, "magnetic_order": "ferromagnetic", "kind_of_order_is_decided_in_this_method": false}, "notes_on_the_results": {"notes": ["The basins leave out 2% of the cell, where the density is under 0.001 electrons per bohr³.", "The remaining notes are on the crystal's structure and ground state.", "The magnetic order is undecided, since the lowest states are too close to rank with confidence."]}, "run_times": {"this_property": ["Our DFT code, r²SCAN+U single point with Bader charges (18 atoms, 192 k-points, spin-polarised): 49 s on 16 vCPUs (Intel Xeon)."]}}